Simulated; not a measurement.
{"formula": "LaScO3", "space_group": "R-3c", "property": "dielectric response", "method": {"name": "r²SCAN perturbation theory, at 0 K", "program": "dft"}, "notes": ["The indices and the reflectance, at normal incidence, hold well below the gap and above the vibrations, and the polarisability is by Clausius and Mossotti's relation. A single permittivity is a mean over directions, and the single index and the reflectance follow from the mean electronic permittivity. The principal indices are listed lowest first, and the birefringence is their spread.", "Tensors have x along a and y in the plane of a and b, and a Born tensor is that of the atom at its site's listed position, with a row for each direction of the field.", "The listed frequencies are harmonic, at Γ and transverse, with each degenerate set given once, and a negative one is imaginary. Stability away from Γ wasn't calculated.", "The remaining notes are on the crystal's structure and ground state.", "The gap in r²SCAN is typically 20 to 30% too narrow, by our tests."], "structure": {"cell": {"a": 5.765, "c": 13.853}, "sites": [["La", "6a", 0, 0, 0.25], ["Sc", "6b", 0, 0, 0], ["O", "18e", 0.41, 0, 0.25]], "relaxed_in": "r²SCAN", "starting_structure": "a calculated one from the Open Quantum Materials Database"}, "values": {"static_permittivity": null, "electronic_permittivity": 4.67, "ionic_permittivity": null, "refractive_index": 2.16, "principal_refractive_indices": [2.094, 2.193, 2.193], "birefringence": 0.099, "reflectance_below_the_gap": 0.135, "electronic_polarisability_Å3_per_formula_unit": 8.73, "static_permittivity_tensor": null, "electronic_permittivity_tensor": [[4.81, 0, 0], [0, 4.81, 0], [0, 0, 4.39]], "born_charges_e": [{"site": "La", "mean": 4.18, "tensor": [[4.49, 0, 0], [0, 4.49, 0], [0, 0, 3.55]]}, {"site": "Sc", "mean": 4.02, "tensor": [[4.15, 0.17, 0], [-0.17, 4.15, 0], [0, 0, 3.76]]}, {"site": "O", "mean": -2.73, "tensor": [[-2.83, 0, 0], [0, -2.93, -0.55], [0, -0.55, -2.44]]}], "infrared_active_frequencies_cm-1": [-39, 114, 239, 287, 319, 365, 479, 522], "permittivity_that_each_adds": null, "other_optical_frequencies_cm-1": [-42, 67, 188, 346, 357, 368, 418, 428, 504, 696], "highest_polar_longitudinal_frequency_cm-1": 675}, "measured": ["Measured on LaScO3 (Pnma): refractive index 2.15 (film, ellipsometry at 400 nm)."], "ground_state": {"method": "r²SCAN", "program": "dft", "energy_above_hull_meV_per_atom": 22, "magnetic_order": "none"}, "notes_on_the_results": {"notes": ["The static permittivity is too unsure to count as a result. A vibration at Γ is imaginary, at 42i cm⁻¹, so in r²SCAN the crystal would distort, unless zero-point motion or heat holds it. The ions' response holds only at a minimum. Moving the atoms along the vibration at 42i cm⁻¹ would lower the space group to C2/c, or further, depending on how its components are combined. From the electrons and the real vibrations alone, the static permittivity would be 32.7 in the plane of a and b and 10.2 along c, with a mean of 25.2. That leaves out a polar vibration that came out imaginary or at zero, so a real crystal's value may be far higher for a field along that vibration's dipole.", "The lowest optical vibration's kinetic energy is 71% O and 29% La, and the highest one's 100% O.", "The structure's symmetry forbids piezoelectricity.", "The remaining notes are on the crystal's structure and ground state.", "The crystal lies 22 meV per atom above another structure of this formula, a measured one (COD 1532823) in space group Pnma."], "on_the_method": {"known_error": "In our tests against measurements, in r²SCAN, electronic permittivities under 5, in transition metals' compounds, were typically 10% off (4 crystals)."}}, "run_times": {"this_property": ["r²SCAN DFPT Γ-point phonons, permittivity and Born charges with their ground state (10 atoms, 4×4×4 k-mesh, further k-points of its own for the field's response): 15 s on 16 vCPUs (AMD EPYC)."]}}